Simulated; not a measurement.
{"formula": "K3SmGa3B12S12I", "space_group": "P6_322", "property": "relaxed structure and ground state", "method": {"name": "r²SCAN", "program": "VASP 6.6.1", "in_general": "The crystal is relaxed with density functional theory in VASP, a plane-wave PAW code, using r²SCAN, a meta-GGA functional, with spin. DFT starts from a learned potential's guess (PET-MAD or PET-OMat) where that lies near the starting structure, and from the starting structure too where the guess goes far. A few collinear magnetic orders are tried wherever a moment survives, and the relaxation keeps the starting symmetry unless such an order lowers it. All this is at 0 K, for perfectly ordered crystals, without zero-point energy, spin–orbit coupling, a Hubbard U or long-range dispersion forces. VASP gives the energies, forces and stresses, and our own optimiser moves the atoms and the cell, with the stress corrected for the finite cutoff.", "caveats": ["Sm's empty 4f level may really lie below the conduction band, and narrow the gap.", "Holding 4f in the core leaves false steps in formation energy. Beyond La's own error against measurement, our sesquioxides in plain r²SCAN are bound too weakly by 0.4 eV for each Pr, 0.2 for Nd and 0.1 for Sm, Gd or Lu, and too strongly by 0.1 for Tb to Er and 0.25 for Tm.", "The steps are smaller in halides and alloys. The energy above competing phases mostly cancels these steps. A frozen 4f shell overstates the lanthanides' contraction. In our r²SCAN tests against measured cells, insulators' volumes were typically 2% too large with Pr or Nd and 1 to 2% too small with Dy to Tm, against 0.5% too large with Y, La or Lu.", "Spin–orbit coupling, which is left out, may narrow this gap. In our tests on 207 iodides, pooled over methods from PBE and r²SCAN to hybrids and G₀W₀, it took 0.2 eV off the gap in the median, and up to 0.5.", "Our PAW files hold the 4f electrons of Sm in the core, as those of a trivalent ion, so its 4f moments and levels are left out unless a method treats that shell by name."]}, "notes": ["Sm is calculated as trivalent, with its 4f electrons held in the core, so their moment and levels are left out."], "values": {"volume_Å3_per_atom": 21.11, "density_g_per_cm3": 2.75, "formation_energy_eV_per_atom": -0.935, "band_gap_eV": 2.78, "least_direct_gap_eV": 2.78, "magnetic_order_without_4f_moments": "none"}, "structure": {"cell": {"a": 12.941, "c": 9.318}, "sites": [["K", "6g", 0.7819, 0, 0], ["Sm", "2c", "1/3", "2/3", 0.25], ["Ga", "6g", 0.46, 0, 0], ["B", "12i", 0.2047, 0.5365, 0.7842], ["B", "12i", 0.2527, 0.5889, 0.6065], ["S", "12i", 0.0672, 0.3937, 0.8211], ["S", "12i", 0.159, 0.5073, 0.4473], ["I", "2b", 0, 0, 0.25]], "relaxed_in": "r²SCAN", "starting_structure": "a measured one from the Crystallography Open Database", "before_relaxation": {"space_group": "P6_322", "cell": {"a": 12.921, "c": 9.318}, "sites": [["K", "6g", 0.7851, 0, 0], ["Sm", "2c", "1/3", "2/3", 0.25], ["Ga", "6g", 0.4618, 0, 0], ["B", "12i", 0.2034, 0.5358, 0.7832], ["B", "12i", 0.2504, 0.5879, 0.6062], ["S", "12i", 0.0645, 0.393, 0.8205], ["S", "12i", 0.1592, 0.5067, 0.4459], ["I", "2b", 0, 0, 0.25]]}}, "measured": ["Measured at an unlisted temperature: a = 12.921 Å and c = 9.318 Å (Guo et al., Chemical Communications, 2009; COD 7104623). The relaxed volume is 0.3% larger. In the measured cell, the relaxed fractional coordinates put every atom within 0.05 Å of its measured place."], "notes_on_the_results": {"notes": ["Relaxed K₃SmGa₃B₁₂S₁₂I: space group P6_322, 64 atoms in the primitive cell, 21.11 Å³ per atom, 2.75 g/cm³", "Neighbours: K has 4 S (2 at 3.28 and 2 at 3.59 Å) and 2 I at 3.66 Å [2 more S at 4.02 Å]. Sm has 6 S at 2.84 Å [SmS₆ octahedron, angles 83 to 102°]. Ga has 4 S (2 at 2.24 and 2 at 2.35 Å) [GaS₄ tetrahedron, angles 104 to 117°]. B1 and B2 have 5 B at 1.76 to 1.82 Å and 1 S at 1.85 to 1.87 Å. S1 has 1 B at 1.85 Å, 1 Ga at 2.24 Å (B–S–Ga 97°) and 1 K at 3.59 Å. S2 has 1 B at 1.87 Å, 1 Ga at 2.35 Å (B–S–Ga 96°), 1 Sm at 2.84 Å and 1 K at 3.28 Å. I has 6 K at 3.66 Å.", "Formation energy: −0.935 eV per atom, from bcc K (space group Im-3m), rhombohedral Sm (space group R-3m), α-Ga (space group Cmce), α-rhombohedral B (space group R-3m), orthorhombic S₈ (space group Fddd) and solid I₂ (space group Cmce).", "Holding 4f in the core leaves false steps in formation energy. Beyond La's own error against measurement, our sesquioxides in plain r²SCAN are bound too weakly by 0.4 eV for each Pr, 0.2 for Nd and 0.1 for Sm, Gd or Lu, and too strongly by 0.1 for Tb to Er and 0.25 for Tm. The steps are smaller in halides and alloys. The energy above competing phases mostly cancels these steps. A frozen 4f shell overstates the lanthanides' contraction. In our r²SCAN tests against measured cells, insulators' volumes were typically 2% too large with Pr or Nd and 1 to 2% too small with Dy to Tm, against 0.5% too large with Y, La or Lu. Sm's empty 4f level may really lie below the conduction band, and narrow the gap.", "Magnetism: no moments survive from a start with parallel spins. Sm's 4f moment is left out, since its 4f electrons are held in the core.", "Band gap (r²SCAN): 2.78 eV, direct, at Γ. Spin–orbit coupling, which is left out, may narrow this gap. In our tests on 207 iodides, pooled over methods from PBE and r²SCAN to hybrids and G₀W₀, it took 0.2 eV off the gap in the median, and up to 0.5."]}, "run_times": {"this_calculation": ["The learned potential PET-OMat, first guess at the structure, which DFT may not use (64 atoms): 14 s on 4 vCPUs (Intel Xeon).", "VASP, r²SCAN single point, 2 runs (64 atoms): 28 min (36 k-points) and 32 min (2×2×2 k-mesh, spin-polarised, light settings) on 16 vCPUs (AMD EPYC).", "The learned potential PET-OMat, finite-difference Hessian to precondition DFT's relaxation (64 atoms): 12 s on 4 vCPUs (AMD EPYC).", "VASP, r²SCAN relaxation (64 atoms, 2×2×2 k-mesh, 5 steps): 52 min on 16 vCPUs (AMD EPYC).", "VASP, r²SCAN single point with band energies (64 atoms, 12 k-points, bands at 31 k-points): 57 min on 16 vCPUs (AMD EPYC).", "Together these used 45 vCPU-hours."]}}